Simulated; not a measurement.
{"material": "amorphous In₈₀Zn₂₀ oxide", "nominal_atomic_percent": {"In": 33.33, "O": 58.33, "Zn": 8.33}, "how_its_cells_were_made": "The learned potential PET-MAD-S 1.6 cooled 6 melts of about 102 atoms (starting temperature 3200 to 3900 K) at 71 to 210 K/ps, with its pressure corrected to DFT's, to 45% of their starting temperature, and then to 300 K in a few ps. VASP, in r²SCAN+rVV10 without spin, then relaxed each glass's atoms and volume at 0 K. Springs kept the hot anions from pairing. So fast a quench leaves more disorder than a real glass has, and the composition may really crystallise or unmix.", "cells": 6, "density": {"method": "The volume that VASP's r²SCAN+rVV10 gave after the learned potential's quench.", "known_error": "It was 4% from the measured density (root mean square) in 45 oxide glasses and dense films.", "g_per_cm3": 6.73}, "thermal_conductivity": {"method": "Calculated by the harmonic theory of Allen and Feldman, in r²SCAN+rVV10 without spin, by our plane-wave PAW DFT code. That relaxed each cell's atoms again at its volume, to 0.003 eV/Å, and found its force constants by perturbation theory, at 500 eV and Γ. They were interpolated to 4×4×4 wavevectors, with the long-ranged forces of the Born charges. A mode's diffusivity sums its couplings to the others by the heat flux, and we gave that sum's delta function a Gaussian's standard deviation of 0.94 to 0.99 meV, which is four spacings of the lower half of the modes. The modes have Bose–Einstein statistics, and the structure is frozen at every temperature. Anharmonicity, the long free paths of sound waves, any electrons' heat and a film's interfaces are left out.", "known_error": "It usually reads low, and it failed its check on films. For about 55 bulk oxide glasses at room temperature, it gave a median 0.8 of the measured value, and 0.65 to 1.1 for eight in ten. About a quarter of those were measured as diffusivities, which we multiplied by our own heat capacities. For 19 oxide and nitride films the median was 0.8 too, but that range was 0.5 to 1.6, and it predicted the changes between one laboratory's films no better than assuming none. In–Zn and In–Ga–Zn oxides read 0.45 to 0.75, and no oxide of Hf or Zr could be checked. Other temperatures are nearly unchecked, and the cold values can be much lower still, as Si₃N₄'s was at 100 K.", "numerical_tests": "In tests on three to fourteen oxide cells each, other k-points, a higher cutoff or HSE06 moved the value at 300 K by under 2%. Twice the atoms moved Al₂O₃'s by 2%, and SiO₂'s by −1 ± 8%. VASP's force constants, with our own sum, agreed within 3% in two cells.", "cautions": ["Some of these results are doubtful; see the notes after them."], "at_300_k_w_per_m_k": 0.817, "its_standard_error_over_the_cells": 0.02, "by_cell_at_300_k_w_per_m_k": {"1": 0.774, "2": 0.79, "3": 0.885, "4": 0.813, "5": 0.807, "6": 0.836}, "thermal_diffusivity_at_300_k_mm2_per_s": 0.322, "by_temperature_w_per_m_k": {"100 K": 0.462, "150 K": 0.607, "200 K": 0.706, "250 K": 0.772, "300 K": 0.817, "400 K": 0.871, "500 K": 0.899, "600 K": 0.916}, "notes_on_the_results": {"cautions": ["In cells 3 and 5, the Bragg reflections are near or over our limit for a glass, so there may be some crystalline order."]}}, "minimum_thermal_conductivity": {"method": "Cahill and Pohl's formula, for comparison, with the speeds of sound from Voigt's averages of VASP's r²SCAN+rVV10 elastic constants. For those a learned potential proposed how the ions follow a strain.", "known_error": "For about 75 oxides and nitrides, the value at 300 K was a median 1.0 times the measured one, and 0.7 to 1.6 for eight in ten. Such cells' Young's moduli average about a fifth under the measured ones, so the speeds are probably a tenth low.", "longitudinal_and_transverse_speeds_km_per_s": [5.07, 2.52], "at_300_k_w_per_m_k": 0.91, "at_high_temperature_w_per_m_k": 1.0}, "thermodynamics": {"method": "Our harmonic sums over the same r²SCAN+rVV10 modes of our DFT code, at constant volume.", "known_error": "They weren't checked against measurements. They leave out anharmonicity, expansion, the glass transition and the configurational entropy.", "heat_capacity_j_per_g_k": {"100 K": 0.173, "150 K": 0.25, "200 K": 0.307, "250 K": 0.348, "300 K": 0.377, "400 K": 0.412, "500 K": 0.431, "600 K": 0.442}, "vibrational_entropy_at_300_k_j_per_k_and_mole_of_atoms": 22.6, "zero_point_energy_mev_per_atom": 59.0}, "vibrations": {"method": "Our sums over the same harmonic r²SCAN+rVV10 modes and Allen–Feldman diffusivities of our DFT code, with the cells pooled. A participation ratio is 1 where all atoms share a mode's energy equally.", "known_error": "They weren't checked against measurements. In four cells of various glasses, VASP's wavenumbers agreed within about 5 cm⁻¹ (root mean square). So small a cell describes the lowest band poorly, and overstates a localised mode's participation ratio.", "columns": ["per cent of the modes", "their mean diffusivity in mm²/s", "per cent of the conductivity at 300 K", "their mean participation ratio at Γ", "per cent of the infrared intensity at Γ, by the Born charges of every cell"], "by_wavenumber_per_cm": {"0 to 50": [1.7, 0.937, 6.1, 0.2, 0.2], "50 to 100": [10.3, 0.458, 18.0, 0.29, 1.1], "100 to 150": [13.1, 0.41, 20.1, 0.32, 1.9], "150 to 200": [10.1, 0.38, 14.0, 0.36, 3.4], "200 to 250": [8.6, 0.255, 7.7, 0.34, 5.9], "250 to 300": [6.6, 0.176, 3.9, 0.28, 9.6], "300 to 350": [7.0, 0.222, 5.0, 0.27, 15.6], "350 to 400": [7.1, 0.283, 6.0, 0.28, 20.7], "400 to 450": [7.4, 0.303, 6.2, 0.29, 17.5], "450 to 500": [7.0, 0.279, 5.0, 0.29, 10.2], "500 to 550": [7.0, 0.244, 4.0, 0.28, 5.4], "550 to 600": [6.4, 0.2, 2.7, 0.22, 4.2], "600 to 650": [4.9, 0.107, 1.0, 0.13, 2.5], "650 to 700": [2.4, 0.047, 0.2, 0.06, 1.4], "700 to 750": [0.4, 0.018, 0.0, 0.03, 0.3], "750 to 800": [0.1, 0.002, 0.0, 0.02, 0.0]}}, "dielectric_response": {"method": "Perturbation theory in r²SCAN+rVV10 by our DFT code, on a shifted 2×2×2 mesh, with the ions' part from the harmonic modes at Γ. One soft mode can dominate that part in a cell, so these are medians over every cell.", "known_error": "These weren't themselves checked against measurements. In 356 oxide cells both constants were a median 2% above those of a method in VASP, whose static constant erred by about 25% against measured oxides. That one was 1.6 to 1.8 times too high for five of nine films with much La or Zr, and only 0.4 to 0.6 of the four highest measured constants, those of Nb₂O₅, SrTa₂O₆, LaLuO₃ and a bismuth borate.", "electronic_dielectric_constant": 4.56, "static_dielectric_constant": 15.0, "mean_born_charges_e": {"In": 3.24, "O": -2.16, "Zn": 2.16}}, "notes_on_the_results": {"remarks": ["1 of the 6 melts showed Bragg peaks at first, and ended amorphous only when cooled again, faster."]}, "run_times": ["r²SCAN+rVV10 relaxation, perturbation theory with a field and Allen–Feldman sums in our DFT code, 6 runs (101 to 103 atoms): 689 to 836 s each on 16 vCPUs (AMD EPYC)."]}